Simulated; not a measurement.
{"material": "amorphous Ga₀.₆Ge₀.₄O₁.₇ on 4H-SiC", "family": "amorphous insulators on GaN and silicon carbide", "design": {"channel": "4H-SiC", "host": "Ga", "guest": "Ge", "share": 0.4, "nitrogen": 0}, "what": "one periodic stack of amorphous Ga₀.₆Ge₀.₄O₁.₇ and 4H-SiC(0001), with two interfaces", "formula": "Ga24C120Ge16H24O80Si120", "method": "Quenched from the melt with the learned potential PET-MAD, and partly relaxed in r²SCAN with the channel's inner planes held. The barriers use this stack's line-up, HSE06 edges for the channel, and dielectric-dependent PBE0 edges for the vibrating glass. The channel is two mirrored halves, whose backs are capped with hydrogen and face each other across a gap.", "check_against_measurements": {"summary": "Barriers for holes were compared with 18 photoemission values from three groups, mostly of simple oxides on GaN. A change of insulator within one group's values was 0.63 eV off, against 1.03 eV for predicting no change, but among the metal oxides alone it was hardly better than predicting no change. Barriers for electrons failed the same check (1.6 eV off, no better than no change), and oxynitrides, the interface's own dipole and the other properties are unchecked.", "properties": {"barrier for holes": {"bar": "missed, with an error in a change of 0.63 eV, where 0.5 was allowed and predicting no change gives 1.03", "least_change_taken_as_resolved": "0.65 eV"}}, "failed": {"barrier for electrons": "an error in a change of 1.63 eV, against a bar of 0.50 and 1.60 for predicting no change"}}, "known_limit": "Against 12 measured cases on GaN and SiC, ten of this method's conduction edges were within about 0.8 eV, as often high as low. MgO's was about 3 eV too low, and that of an oxide of Al and Ti 1.5 eV too high. So a change in the barrier for electrons between insulators was no better than predicting none.", "caveats": ["By our own rule, a cell is partly crystallised if its cations' strongest Bragg peak is over half a perfect crystal's. Glassy ones have 0.15 to 0.4 of it, and some lie between.", "The hybrid's gaps of these glasses can miss those of real films by about 2 eV either way. Silica's is 9.9 eV against a measured 8.9 (Afanas'ev and Stesmans, 2000), and MgO's barriers on GaN are 2.3 eV for holes and 0.1 for electrons, against a measured 1.2 and 2.8 (Supardan and colleagues, 2019)."], "quench_ps": 14.1, "partly_crystallised": false, "strongest_bragg_peak_of_the_cations": 0.223, "barriers_ev": {"electrons": -0.02, "holes": 2.561}, "r2scan_gap_at_one_k_point_ev": 1.883, "largest_force_left_ev_angstrom": 0.092, "structure_from_learned_potential": {"lattice_angstrom": [[9.228, 5.328, 0.0], [-9.228, 5.328, 0.0], [0.0, 0.0, 48.14]], "sites_fractional": [["Si", 0.9986, 0.4995, 0.5681], ["Si", 0.1653, 0.8336, 0.5675], ["Si", 0.0003, 0.0028, 0.5695], ["Si", 0.1667, 0.3352, 0.5686], ["Si", 0.3327, 0.6673, 0.5697], ["Si", 0.3344, 0.1704, 0.5703], ["Si", 0.5, 0.502, 0.5697], ["Si", 0.6698, 0.8354, 0.5693], ["Si", 0.5002, 0.9963, 0.5704], ["Si", 0.6673, 0.3365, 0.5695], ["Si", 0.8356, 0.6672, 0.5691], ["Si", 0.8344, 0.1692, 0.5684], ["C", 0.1663, 0.6655, 0.5557], ["C", 0.3355, 0.0034, 0.5569], ["C", 0.1677, 0.1682, 0.5565], ["C", 0.3338, 0.5007, 0.5564], ["C", 0.501, 0.8317, 0.5563], ["C", 0.5005, 0.3354, 0.5567], ["C", 0.6676, 0.6672, 0.5568], ["C", 0.8337, 0.0021, 0.5561], ["C", 0.6662, 0.1681, 0.5571], ["C", 0.8334, 0.5009, 0.5557], ["C", 0.9979, 0.8356, 0.5558], ["C", 0.0008, 0.3344, 0.5556], ["Si", 0.1667, 0.6662, 0.5168], ["Si", 0.3342, 0.0012, 0.5175], ["Si", 0.167, 0.1667, 0.5171], ["Si", 0.3336, 0.5002, 0.5171], ["Si", 0.5001, 0.833, 0.5172], ["Si", 0.4999, 0.3335, 0.5173], ["Si", 0.6666, 0.6667, 0.5172], ["Si", 0.8332, 0.0002, 0.5169], ["Si", 0.6662, 0.1668, 0.5174], ["Si", 0.8332, 0.5002, 0.5167], ["Si", 0.9991, 0.8338, 0.5169], ["Si", 0.0002, 0.3335, 0.5166], ["C", 0.1667, 0.5, 0.504], ["C", 0.3333, 0.8333, 0.504], ["C", 0.1667, 1.0, 0.504], ["C", 0.3333, 0.3333, 0.504], ["C", 0.5, 0.6667, 0.504], ["C", 0.5, 0.1667, 0.504], ["C", 0.6667, 0.5, 0.504], ["C", 0.8333, 0.8333, 0.504], ["C", 0.6667, 1.0, 0.504], ["C", 0.8333, 0.3333, 0.504], ["C", 0.0, 0.6667, 0.504], ["C", 0.0, 0.1667, 0.504], ["Si", 0.1667, 0.5, 0.4647], ["Si", 0.3333, 0.8333, 0.4647], ["Si", 0.1667, 1.0, 0.4647], ["Si", 0.3333, 0.3333, 0.4647], ["Si", 0.5, 0.6667, 0.4647], ["Si", 0.5, 0.1667, 0.4647], ["Si", 0.6667, 0.5, 0.4647], ["Si", 0.8333, 0.8333, 0.4647], ["Si", 0.6667, 1.0, 0.4647], ["Si", 0.8333, 0.3333, 0.4647], ["Si", 0.0, 0.6667, 0.4647], ["Si", 0.0, 0.1667, 0.4647], ["C", 0.1667, 0.6667, 0.4516], ["C", 0.3333, 0.0, 0.4516], ["C", 0.1667, 0.1667, 0.4516], ["C", 0.3333, 0.5, 0.4516], ["C", 0.5, 0.8333, 0.4516], ["C", 0.5, 0.3333, 0.4516], ["C", 0.6667, 0.6667, 0.4516], ["C", 0.8333, 0.0, 0.4516], ["C", 0.6667, 0.1667, 0.4516], ["C", 0.8333, 0.5, 0.4516], ["C", 0.0, 0.8333, 0.4516], ["C", 0.0, 0.3333, 0.4516], ["Si", 0.1667, 0.6667, 0.4123], ["Si", 0.3333, 0.0, 0.4123], ["Si", 0.1667, 0.1667, 0.4123], ["Si", 0.3333, 0.5, 0.4123], ["Si", 0.5, 0.8333, 0.4123], ["Si", 0.5, 0.3333, 0.4123], ["Si", 0.6667, 0.6667, 0.4123], ["Si", 0.8333, 0.0, 0.4123], ["Si", 0.6667, 0.1667, 0.4123], ["Si", 0.8333, 0.5, 0.4123], ["Si", 0.0, 0.8333, 0.4123], ["Si", 0.0, 0.3333, 0.4123], ["C", 1.0, 0.5, 0.3994], ["C", 0.1667, 0.8333, 0.3994], ["C", 0.0, 0.0, 0.3994], ["C", 0.1667, 0.3333, 0.3994], ["C", 0.3333, 0.6667, 0.3994], ["C", 0.3333, 0.1667, 0.3994], ["C", 0.5, 0.5, 0.3994], ["C", 0.6667, 0.8333, 0.3994], ["C", 0.5, 1.0, 0.3994], ["C", 0.6667, 0.3333, 0.3994], ["C", 0.8333, 0.6667, 0.3994], ["C", 0.8333, 0.1667, 0.3994], ["Si", 1.0, 0.5, 0.36], ["Si", 0.1667, 0.8333, 0.36], ["Si", 0.0, 0.0, 0.36], ["Si", 0.1667, 0.3333, 0.36], ["Si", 0.3333, 0.6667, 0.36], ["Si", 0.3333, 0.1667, 0.36], ["Si", 0.5, 0.5, 0.36], ["Si", 0.6667, 0.8333, 0.36], ["Si", 0.5, 1.0, 0.36], ["Si", 0.6667, 0.3333, 0.36], ["Si", 0.8333, 0.6667, 0.36], ["Si", 0.8333, 0.1667, 0.36], ["C", 0.1667, 0.6667, 0.3469], ["C", 0.3333, 0.0, 0.3469], ["C", 0.1667, 0.1667, 0.3469], ["C", 0.3333, 0.5, 0.3469], ["C", 0.5, 0.8333, 0.3469], ["C", 0.5, 0.3333, 0.3469], ["C", 0.6667, 0.6667, 0.3469], ["C", 0.8333, 0.0, 0.3469], ["C", 0.6667, 0.1667, 0.3469], ["C", 0.8333, 0.5, 0.3469], ["C", 0.0, 0.8333, 0.3469], ["C", 0.0, 0.3333, 0.3469], ["H", 0.1667, 0.6667, 0.3247], ["H", 0.3333, 0.0, 0.3247], ["H", 0.1667, 0.1667, 0.3247], ["H", 0.3333, 0.5, 0.3247], ["H", 0.5, 0.8333, 0.3247], ["H", 0.5, 0.3333, 0.3247], ["H", 0.6667, 0.6667, 0.3247], ["H", 0.8333, 0.0, 0.3247], ["H", 0.6667, 0.1667, 0.3247], ["H", 0.8333, 0.5, 0.3247], ["H", 0.0, 0.8333, 0.3247], ["H", 0.0, 0.3333, 0.3247], ["Si", 0.0006, 0.5011, 0.9999], ["Si", 0.169, 0.8353, 0.9998], ["Si", 0.9991, 0.9974, 0.0], ["Si", 0.1635, 0.3314, 0.0016], ["Si", 0.329, 0.6666, 0.9991], ["Si", 0.3334, 0.17, 0.9997], ["Si", 0.4979, 0.5007, 0.0021], ["Si", 0.6675, 0.8332, 0.9987], ["Si", 0.501, 0.0117, 0.9968], ["Si", 0.6699, 0.3386, 0.0009], ["Si", 0.8336, 0.6664, 0.0008], ["Si", 0.8348, 0.1665, 0.999], ["C", 0.1674, 0.668, 0.0134], ["C", 0.3347, 0.0041, 0.0124], ["C", 0.1665, 0.1664, 0.0132], ["C", 0.3314, 0.5013, 0.0131], ["C", 0.4993, 0.8379, 0.0095], ["C", 0.5001, 0.3354, 0.0136], ["C", 0.6658, 0.6674, 0.0135], ["C", 0.8314, 0.9982, 0.0128], ["C", 0.6684, 0.1692, 0.0121], ["C", 0.8349, 0.5019, 0.0135], ["C", 0.0004, 0.8324, 0.0129], ["C", 0.9987, 0.3334, 0.0133], ["Si", 0.167, 0.6669, 0.0523], ["Si", 0.3339, 0.0008, 0.0518], ["Si", 0.1666, 0.1662, 0.0524], ["Si", 0.3327, 0.5004, 0.0526], ["Si", 0.4999, 0.835, 0.0511], ["Si", 0.4999, 0.3334, 0.0526], ["Si", 0.6669, 0.6672, 0.0526], ["Si", 0.8326, 0.9995, 0.0519], ["Si", 0.6668, 0.1666, 0.0517], ["Si", 0.8338, 0.5003, 0.0525], ["Si", 0.0002, 0.8332, 0.0522], ["Si", 0.9993, 0.3331, 0.0523], ["C", 0.1667, 0.5, 0.0653], ["C", 0.3333, 0.8333, 0.0653], ["C", 0.1667, 1.0, 0.0653], ["C", 0.3333, 0.3333, 0.0653], ["C", 0.5, 0.6667, 0.0653], ["C", 0.5, 0.1667, 0.0653], ["C", 0.6667, 0.5, 0.0653], ["C", 0.8333, 0.8333, 0.0653], ["C", 0.6667, 1.0, 0.0653], ["C", 0.8333, 0.3333, 0.0653], ["C", 0.0, 0.6667, 0.0653], ["C", 0.0, 0.1667, 0.0653], ["Si", 0.1667, 0.5, 0.1046], ["Si", 0.3333, 0.8333, 0.1046], ["Si", 0.1667, 1.0, 0.1046], ["Si", 0.3333, 0.3333, 0.1046], ["Si", 0.5, 0.6667, 0.1046], ["Si", 0.5, 0.1667, 0.1046], ["Si", 0.6667, 0.5, 0.1046], ["Si", 0.8333, 0.8333, 0.1046], ["Si", 0.6667, 1.0, 0.1046], ["Si", 0.8333, 0.3333, 0.1046], ["Si", 0.0, 0.6667, 0.1046], ["Si", 0.0, 0.1667, 0.1046], ["C", 0.1667, 0.6667, 0.1177], ["C", 0.3333, 0.0, 0.1177], ["C", 0.1667, 0.1667, 0.1177], ["C", 0.3333, 0.5, 0.1177], ["C", 0.5, 0.8333, 0.1177], ["C", 0.5, 0.3333, 0.1177], ["C", 0.6667, 0.6667, 0.1177], ["C", 0.8333, 0.0, 0.1177], ["C", 0.6667, 0.1667, 0.1177], ["C", 0.8333, 0.5, 0.1177], ["C", 0.0, 0.8333, 0.1177], ["C", 0.0, 0.3333, 0.1177], ["Si", 0.1667, 0.6667, 0.1569], ["Si", 0.3333, 0.0, 0.1569], ["Si", 0.1667, 0.1667, 0.1569], ["Si", 0.3333, 0.5, 0.1569], ["Si", 0.5, 0.8333, 0.1569], ["Si", 0.5, 0.3333, 0.1569], ["Si", 0.6667, 0.6667, 0.1569], ["Si", 0.8333, 0.0, 0.1569], ["Si", 0.6667, 0.1667, 0.1569], ["Si", 0.8333, 0.5, 0.1569], ["Si", 0.0, 0.8333, 0.1569], ["Si", 0.0, 0.3333, 0.1569], ["C", 1.0, 0.5, 0.1699], ["C", 0.1667, 0.8333, 0.1699], ["C", 0.0, 0.0, 0.1699], ["C", 0.1667, 0.3333, 0.1699], ["C", 0.3333, 0.6667, 0.1699], ["C", 0.3333, 0.1667, 0.1699], ["C", 0.5, 0.5, 0.1699], ["C", 0.6667, 0.8333, 0.1699], ["C", 0.5, 1.0, 0.1699], ["C", 0.6667, 0.3333, 0.1699], ["C", 0.8333, 0.6667, 0.1699], ["C", 0.8333, 0.1667, 0.1699], ["Si", 1.0, 0.5, 0.2092], ["Si", 0.1667, 0.8333, 0.2092], ["Si", 0.0, 0.0, 0.2092], ["Si", 0.1667, 0.3333, 0.2092], ["Si", 0.3333, 0.6667, 0.2092], ["Si", 0.3333, 0.1667, 0.2092], ["Si", 0.5, 0.5, 0.2092], ["Si", 0.6667, 0.8333, 0.2092], ["Si", 0.5, 1.0, 0.2092], ["Si", 0.6667, 0.3333, 0.2092], ["Si", 0.8333, 0.6667, 0.2092], ["Si", 0.8333, 0.1667, 0.2092], ["C", 0.1667, 0.6667, 0.2223], ["C", 0.3333, 0.0, 0.2223], ["C", 0.1667, 0.1667, 0.2223], ["C", 0.3333, 0.5, 0.2223], ["C", 0.5, 0.8333, 0.2223], ["C", 0.5, 0.3333, 0.2223], ["C", 0.6667, 0.6667, 0.2223], ["C", 0.8333, 0.0, 0.2223], ["C", 0.6667, 0.1667, 0.2223], ["C", 0.8333, 0.5, 0.2223], ["C", 0.0, 0.8333, 0.2223], ["C", 0.0, 0.3333, 0.2223], ["H", 0.1667, 0.6667, 0.2445], ["H", 0.3333, 0.0, 0.2445], ["H", 0.1667, 0.1667, 0.2445], ["H", 0.3333, 0.5, 0.2445], ["H", 0.5, 0.8333, 0.2445], ["H", 0.5, 0.3333, 0.2445], ["H", 0.6667, 0.6667, 0.2445], ["H", 0.8333, 0.0, 0.2445], ["H", 0.6667, 0.1667, 0.2445], ["H", 0.8333, 0.5, 0.2445], ["H", 0.0, 0.8333, 0.2445], ["H", 0.0, 0.3333, 0.2445], ["Ge", 0.642, 0.4569, 0.8995], ["Ga", 0.3479, 0.0411, 0.671], ["Ga", 0.5845, 0.4579, 0.8291], ["O", 0.3514, 0.1886, 0.9655], ["O", 0.0014, 0.9994, 0.9667], ["Ga", 0.3182, 0.3139, 0.6879], ["Ge", 0.1198, 0.322, 0.8999], ["O", 0.9005, 0.1292, 0.7803], ["Ga", 0.682, 0.1915, 0.6622], ["O", 0.5986, 0.4819, 0.8668], ["O", 0.9919, 0.175, 0.6436], ["O", 0.272, 0.1263, 0.6951], ["O", 0.6026, 0.5982, 0.7519], ["O", 0.7237, 0.2391, 0.7003], ["Ge", 0.7031, 0.0119, 0.778], ["O", 0.1787, 0.8329, 0.9664], ["O", 0.1379, 0.4687, 0.6452], ["O", 0.6914, 0.8407, 0.6036], ["O", 0.5728, 0.7972, 0.7043], ["O", 0.1461, 0.1169, 0.7456], ["O", 0.8517, 0.3763, 0.7926], ["Ge", 0.6698, 0.6571, 0.9512], ["O", 0.9119, 0.8559, 0.7709], ["O", 0.1094, 0.4039, 0.8128], ["O", 0.8481, 0.164, 0.9655], ["O", 0.8485, 0.1757, 0.6028], ["O", 0.3351, 0.1942, 0.6047], ["O", 0.514, 0.2038, 0.6552], ["O", 0.212, 0.396, 0.7677], ["O", 0.6339, 0.6023, 0.9174], ["O", 0.308, 0.7887, 0.7392], ["Ga", 0.0975, 0.5788, 0.6703], ["Ge", 0.9889, 0.3278, 0.6257], ["O", 0.9723, 0.4743, 0.6024], ["Ge", 0.8333, 0.5122, 0.6266], ["O", 0.9887, 0.3689, 0.9097], ["Ge", 0.7652, 0.8459, 0.6884], ["Ga", 0.5597, 0.3932, 0.7445], ["O", 0.0211, 0.5233, 0.8598], ["Ga", 0.3155, 0.4841, 0.9485], ["O", 0.7549, 0.4452, 0.7451], ["Ge", 0.5116, 0.2101, 0.9496], ["O", 0.6758, 0.5126, 0.6439], ["O", 0.9975, 0.6485, 0.6467], ["Ga", 0.0242, 0.0463, 0.7774], ["O", 0.055, 0.1541, 0.9149], ["Ga", 0.5768, 0.1025, 0.724], ["O", 0.1259, 0.6742, 0.9115], ["O", 0.1681, 0.3293, 0.7024], ["O", 0.2348, 0.9436, 0.7736], ["Ga", 0.003, 0.3383, 0.7809], ["O", 0.0067, 0.3796, 0.7422], ["O", 0.331, 0.6633, 0.6035], ["Ga", 0.155, 0.1522, 0.6283], ["Ga", 0.7247, 0.7321, 0.7799], ["Ga", 0.0874, 0.0084, 0.7134], ["O", 0.3088, 0.6436, 0.9641], ["Ga", 0.8646, 0.4009, 0.7206], ["O", 0.4522, 0.9754, 0.6969], ["Ga", 0.9941, 0.1468, 0.9495], ["O", 0.664, 0.3472, 0.967], ["O", 0.3332, 0.3439, 0.6484], ["O", 0.0049, 0.509, 0.9665], ["O", 0.2885, 0.6837, 0.6793], ["O", 0.9997, 0.5411, 0.7011], ["Ga", 0.135, 0.8366, 0.6353], ["Ga", 0.5027, 0.3356, 0.629], ["Ga", 0.4719, 0.8591, 0.6333], ["O", 0.8326, 0.6558, 0.6035], ["O", 0.494, 0.5139, 0.9665], ["Ge", 0.1908, 0.4279, 0.7322], ["O", 0.6625, 0.025, 0.7438], ["Ge", 0.3842, 0.7826, 0.7076], ["O", 0.7117, 0.6714, 0.6992], ["O", 0.1655, 0.3273, 0.9671], ["O", 0.8214, 0.5035, 0.9037], ["Ge", 0.1545, 0.8032, 0.7493], ["O", 0.1198, 0.3124, 0.864], ["O", 0.6424, 0.8378, 0.7893], ["O", 0.9155, 0.9931, 0.7015], ["O", 0.6248, 0.0854, 0.7994], ["O", 0.6632, 0.0158, 0.6496], ["O", 0.4974, 0.5055, 0.6045], ["O", 0.4781, 0.4277, 0.7106], ["O", 0.6661, 0.81, 0.9641], ["Ge", 0.9875, 0.5203, 0.8958], ["O", 0.4913, 0.6863, 0.644], ["Ge", 0.0214, 0.3723, 0.8446], ["O", 0.3605, 0.5921, 0.7249], ["Ga", 0.8194, 0.0088, 0.6289], ["O", 0.7898, 0.8445, 0.6517], ["O", 0.5922, 0.2938, 0.8245], ["Ga", 0.8537, 0.5424, 0.7786], ["O", 0.4215, 0.4644, 0.8188], ["O", 0.1609, 0.341, 0.6034], ["O", 0.5057, 0.0478, 0.9626], ["O", 0.2925, 0.4525, 0.9123], ["O", 0.162, 0.0077, 0.6493], ["Ga", 0.1401, 0.6699, 0.9483], ["Ga", 0.3242, 0.5208, 0.6294], ["O", 0.0014, 0.0166, 0.6035], ["Ge", 0.2965, 0.346, 0.7955], ["O", 0.5082, 0.9838, 0.6033], ["Ga", 0.3163, 0.124, 0.7608], ["O", 0.0371, 0.6437, 0.7666], ["O", 0.4182, 0.3156, 0.773], ["O", 0.8438, 0.3527, 0.645], ["O", 0.5285, 0.2822, 0.9161], ["O", 0.7323, 0.583, 0.8004], ["O", 0.0971, 0.8447, 0.7181], ["O", 0.1718, 0.1636, 0.8016], ["O", 0.1513, 0.8185, 0.5997], ["O", 0.8175, 0.6577, 0.9665], ["Ga", 0.655, 0.6755, 0.63], ["O", 0.8344, 0.2398, 0.8421], ["Ge", 0.7198, 0.2488, 0.817], ["Ge", 0.5457, 0.6198, 0.7185], ["O", 0.4827, 0.1895, 0.7384], ["O", 0.668, 0.3545, 0.6039], ["O", 0.3225, 0.8888, 0.6476]]}, "structure_after_r2scan": {"lattice_angstrom": [[9.228, 5.328, 0.0], [-9.228, 5.328, 0.0], [0.0, 0.0, 48.14]], "sites_fractional": [["Si", 0.9967, 0.4971, 0.5682], ["Si", 0.1637, 0.8309, 0.5677], ["Si", 0.9992, 0.0002, 0.5696], ["Si", 0.1655, 0.3334, 0.5685], ["Si", 0.3318, 0.6662, 0.5695], ["Si", 0.3328, 0.1677, 0.5702], ["Si", 0.4981, 0.4996, 0.5696], ["Si", 0.6687, 0.8331, 0.5692], ["Si", 0.4989, 0.9943, 0.5705], ["Si", 0.6656, 0.3337, 0.5694], ["Si", 0.8337, 0.6647, 0.5693], ["Si", 0.8332, 0.1666, 0.5684], ["C", 0.165, 0.6635, 0.5558], ["C", 0.3339, 0.0008, 0.5571], ["C", 0.1663, 0.1664, 0.5567], ["C", 0.3325, 0.4993, 0.5564], ["C", 0.5002, 0.8304, 0.5563], ["C", 0.4991, 0.3332, 0.5568], ["C", 0.6663, 0.6651, 0.5568], ["C", 0.8328, 1.0, 0.5562], ["C", 0.6651, 0.166, 0.5572], ["C", 0.832, 0.499, 0.5559], ["C", 0.9968, 0.8332, 0.556], ["C", 0.9996, 0.3325, 0.5557], ["Si", 0.1664, 0.6656, 0.5168], ["Si", 0.3339, 0.0007, 0.5175], ["Si", 0.1666, 0.1663, 0.5172], ["Si", 0.3333, 0.5, 0.5171], ["Si", 0.5, 0.8327, 0.5172], ["Si", 0.4997, 0.3332, 0.5172], ["Si", 0.6664, 0.6663, 0.5172], ["Si", 0.8331, 0.9998, 0.517], ["Si", 0.666, 0.1664, 0.5174], ["Si", 0.8332, 0.5, 0.5168], ["Si", 0.9989, 0.8334, 0.517], ["Si", 0.0001, 0.3333, 0.5166], ["C", 0.1667, 0.5, 0.504], ["C", 0.3333, 0.8333, 0.504], ["C", 0.1667, 1.0, 0.504], ["C", 0.3333, 0.3333, 0.504], ["C", 0.5, 0.6667, 0.504], ["C", 0.5, 0.1667, 0.504], ["C", 0.6667, 0.5, 0.504], ["C", 0.8333, 0.8333, 0.504], ["C", 0.6667, 1.0, 0.504], ["C", 0.8333, 0.3333, 0.504], ["C", 0.0, 0.6667, 0.504], ["C", 0.0, 0.1667, 0.504], ["Si", 0.1667, 0.5, 0.4647], ["Si", 0.3333, 0.8333, 0.4647], ["Si", 0.1667, 1.0, 0.4647], ["Si", 0.3333, 0.3333, 0.4647], ["Si", 0.5, 0.6667, 0.4647], ["Si", 0.5, 0.1667, 0.4647], ["Si", 0.6667, 0.5, 0.4647], ["Si", 0.8333, 0.8333, 0.4647], ["Si", 0.6667, 1.0, 0.4647], ["Si", 0.8333, 0.3333, 0.4647], ["Si", 0.0, 0.6667, 0.4647], ["Si", 0.0, 0.1667, 0.4647], ["C", 0.1667, 0.6667, 0.4516], ["C", 0.3333, 0.0, 0.4516], ["C", 0.1667, 0.1667, 0.4516], ["C", 0.3333, 0.5, 0.4516], ["C", 0.5, 0.8333, 0.4516], ["C", 0.5, 0.3333, 0.4516], ["C", 0.6667, 0.6667, 0.4516], ["C", 0.8333, 0.0, 0.4516], ["C", 0.6667, 0.1667, 0.4516], ["C", 0.8333, 0.5, 0.4516], ["C", 0.0, 0.8333, 0.4516], ["C", 0.0, 0.3333, 0.4516], ["Si", 0.1667, 0.6667, 0.4123], ["Si", 0.3333, 0.0, 0.4123], ["Si", 0.1667, 0.1667, 0.4123], ["Si", 0.3333, 0.5, 0.4123], ["Si", 0.5, 0.8333, 0.4123], ["Si", 0.5, 0.3333, 0.4123], ["Si", 0.6667, 0.6667, 0.4123], ["Si", 0.8333, 0.0, 0.4123], ["Si", 0.6667, 0.1667, 0.4123], ["Si", 0.8333, 0.5, 0.4123], ["Si", 0.0, 0.8333, 0.4123], ["Si", 0.0, 0.3333, 0.4123], ["C", 1.0, 0.5, 0.3994], ["C", 0.1667, 0.8333, 0.3994], ["C", 0.0, 0.0, 0.3994], ["C", 0.1667, 0.3333, 0.3994], ["C", 0.3333, 0.6667, 0.3994], ["C", 0.3333, 0.1667, 0.3994], ["C", 0.5, 0.5, 0.3994], ["C", 0.6667, 0.8333, 0.3994], ["C", 0.5, 1.0, 0.3994], ["C", 0.6667, 0.3333, 0.3994], ["C", 0.8333, 0.6667, 0.3994], ["C", 0.8333, 0.1667, 0.3994], ["Si", 1.0, 0.5, 0.36], ["Si", 0.1667, 0.8333, 0.36], ["Si", 0.0, 0.0, 0.36], ["Si", 0.1667, 0.3333, 0.36], ["Si", 0.3333, 0.6667, 0.36], ["Si", 0.3333, 0.1667, 0.36], ["Si", 0.5, 0.5, 0.36], ["Si", 0.6667, 0.8333, 0.36], ["Si", 0.5, 1.0, 0.36], ["Si", 0.6667, 0.3333, 0.36], ["Si", 0.8333, 0.6667, 0.36], ["Si", 0.8333, 0.1667, 0.36], ["C", 0.1667, 0.6667, 0.3469], ["C", 0.3333, 0.0, 0.3469], ["C", 0.1667, 0.1667, 0.3469], ["C", 0.3333, 0.5, 0.3469], ["C", 0.5, 0.8333, 0.3469], ["C", 0.5, 0.3333, 0.3469], ["C", 0.6667, 0.6667, 0.3469], ["C", 0.8333, 0.0, 0.3469], ["C", 0.6667, 0.1667, 0.3469], ["C", 0.8333, 0.5, 0.3469], ["C", 0.0, 0.8333, 0.3469], ["C", 0.0, 0.3333, 0.3469], ["H", 0.1667, 0.6667, 0.3247], ["H", 0.3333, 0.0, 0.3247], ["H", 0.1667, 0.1667, 0.3247], ["H", 0.3333, 0.5, 0.3247], ["H", 0.5, 0.8333, 0.3247], ["H", 0.5, 0.3333, 0.3247], ["H", 0.6667, 0.6667, 0.3247], ["H", 0.8333, 0.0, 0.3247], ["H", 0.6667, 0.1667, 0.3247], ["H", 0.8333, 0.5, 0.3247], ["H", 0.0, 0.8333, 0.3247], ["H", 0.0, 0.3333, 0.3247], ["Si", 0.0008, 0.5002, 0.9999], ["Si", 0.1693, 0.8342, 0.9997], ["Si", 0.9996, 0.9966, 0.0003], ["Si", 0.1638, 0.3305, 0.0016], ["Si", 0.3297, 0.6655, 0.9992], ["Si", 0.3341, 0.1691, 0.9998], ["Si", 0.499, 0.4998, 0.0022], ["Si", 0.6683, 0.8322, 0.9986], ["Si", 0.5016, 0.0103, 0.997], ["Si", 0.6704, 0.3378, 0.001], ["Si", 0.8346, 0.6658, 0.0011], ["Si", 0.8354, 0.1659, 0.999], ["C", 0.168, 0.6672, 0.0134], ["C", 0.3347, 0.0028, 0.0124], ["C", 0.167, 0.1658, 0.0133], ["C", 0.3322, 0.5004, 0.013], ["C", 0.5001, 0.8368, 0.0094], ["C", 0.5007, 0.3348, 0.0137], ["C", 0.6664, 0.6667, 0.0135], ["C", 0.8317, 0.9975, 0.0129], ["C", 0.6691, 0.1685, 0.0122], ["C", 0.8355, 0.5012, 0.0136], ["C", 0.0013, 0.8319, 0.013], ["C", 0.9993, 0.333, 0.0133], ["Si", 0.167, 0.6667, 0.0522], ["Si", 0.3338, 0.0005, 0.0518], ["Si", 0.1667, 0.166, 0.0523], ["Si", 0.3326, 0.5001, 0.0525], ["Si", 0.5, 0.8348, 0.051], ["Si", 0.4999, 0.3333, 0.0526], ["Si", 0.667, 0.667, 0.0526], ["Si", 0.8325, 0.9992, 0.0519], ["Si", 0.6671, 0.1665, 0.0517], ["Si", 0.8339, 0.5001, 0.0525], ["Si", 0.0003, 0.833, 0.0522], ["Si", 0.9994, 0.3331, 0.0523], ["C", 0.1667, 0.5, 0.0653], ["C", 0.3333, 0.8333, 0.0653], ["C", 0.1667, 1.0, 0.0653], ["C", 0.3333, 0.3333, 0.0653], ["C", 0.5, 0.6667, 0.0653], ["C", 0.5, 0.1667, 0.0653], ["C", 0.6667, 0.5, 0.0653], ["C", 0.8333, 0.8333, 0.0653], ["C", 0.6667, 1.0, 0.0653], ["C", 0.8333, 0.3333, 0.0653], ["C", 0.0, 0.6667, 0.0653], ["C", 0.0, 0.1667, 0.0653], ["Si", 0.1667, 0.5, 0.1046], ["Si", 0.3333, 0.8333, 0.1046], ["Si", 0.1667, 1.0, 0.1046], ["Si", 0.3333, 0.3333, 0.1046], ["Si", 0.5, 0.6667, 0.1046], ["Si", 0.5, 0.1667, 0.1046], ["Si", 0.6667, 0.5, 0.1046], ["Si", 0.8333, 0.8333, 0.1046], ["Si", 0.6667, 1.0, 0.1046], ["Si", 0.8333, 0.3333, 0.1046], ["Si", 0.0, 0.6667, 0.1046], ["Si", 0.0, 0.1667, 0.1046], ["C", 0.1667, 0.6667, 0.1177], ["C", 0.3333, 0.0, 0.1177], ["C", 0.1667, 0.1667, 0.1177], ["C", 0.3333, 0.5, 0.1177], ["C", 0.5, 0.8333, 0.1177], ["C", 0.5, 0.3333, 0.1177], ["C", 0.6667, 0.6667, 0.1177], ["C", 0.8333, 0.0, 0.1177], ["C", 0.6667, 0.1667, 0.1177], ["C", 0.8333, 0.5, 0.1177], ["C", 0.0, 0.8333, 0.1177], ["C", 0.0, 0.3333, 0.1177], ["Si", 0.1667, 0.6667, 0.1569], ["Si", 0.3333, 0.0, 0.1569], ["Si", 0.1667, 0.1667, 0.1569], ["Si", 0.3333, 0.5, 0.1569], ["Si", 0.5, 0.8333, 0.1569], ["Si", 0.5, 0.3333, 0.1569], ["Si", 0.6667, 0.6667, 0.1569], ["Si", 0.8333, 0.0, 0.1569], ["Si", 0.6667, 0.1667, 0.1569], ["Si", 0.8333, 0.5, 0.1569], ["Si", 0.0, 0.8333, 0.1569], ["Si", 0.0, 0.3333, 0.1569], ["C", 1.0, 0.5, 0.1699], ["C", 0.1667, 0.8333, 0.1699], ["C", 0.0, 0.0, 0.1699], ["C", 0.1667, 0.3333, 0.1699], ["C", 0.3333, 0.6667, 0.1699], ["C", 0.3333, 0.1667, 0.1699], ["C", 0.5, 0.5, 0.1699], ["C", 0.6667, 0.8333, 0.1699], ["C", 0.5, 1.0, 0.1699], ["C", 0.6667, 0.3333, 0.1699], ["C", 0.8333, 0.6667, 0.1699], ["C", 0.8333, 0.1667, 0.1699], ["Si", 1.0, 0.5, 0.2092], ["Si", 0.1667, 0.8333, 0.2092], ["Si", 0.0, 0.0, 0.2092], ["Si", 0.1667, 0.3333, 0.2092], ["Si", 0.3333, 0.6667, 0.2092], ["Si", 0.3333, 0.1667, 0.2092], ["Si", 0.5, 0.5, 0.2092], ["Si", 0.6667, 0.8333, 0.2092], ["Si", 0.5, 1.0, 0.2092], ["Si", 0.6667, 0.3333, 0.2092], ["Si", 0.8333, 0.6667, 0.2092], ["Si", 0.8333, 0.1667, 0.2092], ["C", 0.1667, 0.6667, 0.2223], ["C", 0.3333, 0.0, 0.2223], ["C", 0.1667, 0.1667, 0.2223], ["C", 0.3333, 0.5, 0.2223], ["C", 0.5, 0.8333, 0.2223], ["C", 0.5, 0.3333, 0.2223], ["C", 0.6667, 0.6667, 0.2223], ["C", 0.8333, 0.0, 0.2223], ["C", 0.6667, 0.1667, 0.2223], ["C", 0.8333, 0.5, 0.2223], ["C", 0.0, 0.8333, 0.2223], ["C", 0.0, 0.3333, 0.2223], ["H", 0.1667, 0.6667, 0.2445], ["H", 0.3333, 0.0, 0.2445], ["H", 0.1667, 0.1667, 0.2445], ["H", 0.3333, 0.5, 0.2445], ["H", 0.5, 0.8333, 0.2445], ["H", 0.5, 0.3333, 0.2445], ["H", 0.6667, 0.6667, 0.2445], ["H", 0.8333, 0.0, 0.2445], ["H", 0.6667, 0.1667, 0.2445], ["H", 0.8333, 0.5, 0.2445], ["H", 0.0, 0.8333, 0.2445], ["H", 0.0, 0.3333, 0.2445], ["Ge", 0.6486, 0.4512, 0.8997], ["Ga", 0.3473, 0.0252, 0.6709], ["Ga", 0.5868, 0.4405, 0.8298], ["O", 0.3536, 0.1881, 0.9656], ["O", 0.0007, 0.9969, 0.967], ["Ga", 0.3153, 0.2926, 0.6879], ["Ge", 0.1292, 0.3137, 0.9004], ["O", 0.9032, 0.1114, 0.7808], ["Ga", 0.6808, 0.1799, 0.6618], ["O", 0.6011, 0.4748, 0.867], ["O", 0.991, 0.1669, 0.6436], ["O", 0.2703, 0.1057, 0.6959], ["O", 0.6031, 0.5791, 0.7517], ["O", 0.7206, 0.2213, 0.7002], ["Ge", 0.7056, 0.9958, 0.7785], ["O", 0.1794, 0.8298, 0.9662], ["O", 0.1363, 0.4616, 0.6452], ["O", 0.6884, 0.835, 0.6037], ["O", 0.5709, 0.78, 0.7056], ["O", 0.1445, 0.0954, 0.7464], ["O", 0.8587, 0.3609, 0.7935], ["Ge", 0.6726, 0.6555, 0.9512], ["O", 0.9127, 0.8346, 0.7723], ["O", 0.1175, 0.3832, 0.8126], ["O", 0.8488, 0.1628, 0.9656], ["O", 0.8485, 0.1701, 0.6029], ["O", 0.3331, 0.1884, 0.6047], ["O", 0.5114, 0.1899, 0.6553], ["O", 0.2105, 0.3738, 0.7674], ["O", 0.6429, 0.5973, 0.9175], ["O", 0.3147, 0.7752, 0.7405], ["Ga", 0.0928, 0.5685, 0.6705], ["Ge", 0.9874, 0.3203, 0.6256], ["O", 0.9675, 0.4681, 0.6026], ["Ge", 0.8291, 0.5022, 0.6263], ["O", 0.9944, 0.3585, 0.9088], ["Ge", 0.7612, 0.8271, 0.6884], ["Ga", 0.5576, 0.3728, 0.745], ["O", 0.0342, 0.5121, 0.8592], ["Ga", 0.3176, 0.4821, 0.949], ["O", 0.7533, 0.4227, 0.746], ["Ge", 0.5131, 0.207, 0.9499], ["O", 0.6705, 0.5007, 0.6439], ["O", 0.9918, 0.6383, 0.6469], ["Ga", 0.0242, 0.0253, 0.7783], ["O", 0.06, 0.1467, 0.9158], ["Ga", 0.5753, 0.0846, 0.724], ["O", 0.1314, 0.6646, 0.9115], ["O", 0.1642, 0.3048, 0.7027], ["O", 0.2345, 0.9253, 0.7749], ["Ga", 0.006, 0.3203, 0.7808], ["O", 0.0064, 0.3627, 0.742], ["O", 0.3318, 0.663, 0.6036], ["Ga", 0.1546, 0.1427, 0.6287], ["Ga", 0.7236, 0.7112, 0.7798], ["Ga", 0.0868, 0.9876, 0.7142], ["O", 0.3092, 0.641, 0.9642], ["Ga", 0.8621, 0.3814, 0.7205], ["O", 0.4504, 0.9578, 0.6972], ["Ga", 0.9943, 0.1443, 0.9499], ["O", 0.6642, 0.3457, 0.9671], ["O", 0.3297, 0.3272, 0.6488], ["O", 0.005, 0.5075, 0.9665], ["O", 0.2818, 0.6649, 0.6808], ["O", 0.9899, 0.5252, 0.7008], ["Ga", 0.1322, 0.8248, 0.6354], ["Ga", 0.499, 0.3228, 0.6293], ["Ga", 0.4684, 0.8472, 0.6319], ["O", 0.8263, 0.6488, 0.6039], ["O", 0.4962, 0.5137, 0.9666], ["Ge", 0.1885, 0.4065, 0.732], ["O", 0.6685, 0.0173, 0.7445], ["Ge", 0.384, 0.7666, 0.7081], ["O", 0.7046, 0.6506, 0.6983], ["O", 0.1658, 0.3255, 0.967], ["O", 0.8277, 0.4936, 0.9019], ["Ge", 0.1583, 0.7853, 0.7505], ["O", 0.1337, 0.3016, 0.8644], ["O", 0.6437, 0.8199, 0.7887], ["O", 0.9125, 0.9683, 0.7029], ["O", 0.6324, 0.0688, 0.8013], ["O", 0.6614, 0.0052, 0.6491], ["O", 0.4927, 0.5008, 0.6046], ["O", 0.4739, 0.4057, 0.711], ["O", 0.6673, 0.8075, 0.964], ["Ge", 0.9957, 0.5117, 0.8952], ["O", 0.4879, 0.6753, 0.644], ["Ge", 0.0343, 0.3595, 0.845], ["O", 0.3576, 0.5707, 0.7251], ["Ga", 0.8187, 0.9996, 0.6288], ["O", 0.7863, 0.8326, 0.6518], ["O", 0.6053, 0.2811, 0.8273], ["Ga", 0.8549, 0.5231, 0.7788], ["O", 0.4226, 0.4447, 0.8194], ["O", 0.1606, 0.3399, 0.6035], ["O", 0.5071, 0.0455, 0.9629], ["O", 0.2993, 0.4473, 0.9129], ["O", 0.1624, 0.9971, 0.6492], ["Ga", 0.1426, 0.6668, 0.9485], ["Ga", 0.3212, 0.5141, 0.6283], ["O", 0.9999, 0.0108, 0.6038], ["Ge", 0.2941, 0.3284, 0.7963], ["O", 0.5044, 0.9803, 0.6035], ["Ga", 0.3155, 0.1058, 0.762], ["O", 0.0395, 0.625, 0.7675], ["O", 0.4179, 0.298, 0.7738], ["O", 0.8411, 0.3428, 0.6451], ["O", 0.5342, 0.2769, 0.916], ["O", 0.7309, 0.5622, 0.8003], ["O", 0.099, 0.8256, 0.7194], ["O", 0.1741, 0.1439, 0.802], ["O", 0.148, 0.8111, 0.5999], ["O", 0.8193, 0.6564, 0.9668], ["Ga", 0.6516, 0.6646, 0.6292], ["O", 0.848, 0.2251, 0.8427], ["Ge", 0.7297, 0.2333, 0.8185], ["Ge", 0.5418, 0.5982, 0.7183], ["O", 0.4814, 0.1694, 0.7394], ["O", 0.6653, 0.348, 0.604], ["O", 0.3175, 0.8698, 0.6481]]}, "definitions": "The barrier for holes is the channel's valence edge less the insulator's, and that for electrons is the insulator's conduction edge less the channel's. By our own rule, the glass's valence edge passes over one filled level for every 20 anions, which in oxides usually puts it 0.2 to 0.7 eV under the highest, and with nitrogen can put it further. Its conduction edge passes over up to as many empty levels that are spread over fewer than ten atoms.", "run_times": ["r²SCAN and HSE06 on the channel's crystal (8 atoms): 8 s on 16 vCPUs (Intel Xeon).", "melt, quench and vibrations of the glass with PET-MAD, 6 runs (116 atoms): 2,116 to 2,447 s each on 4 vCPUs (AMD EPYC).", "r²SCAN relaxation of the glass in the DFT code, 6 runs (116 atoms): 174 to 456 s each on 16 vCPUs (AMD EPYC, Intel Xeon).", "levels of the glass in the DFT code, once with HSE06 and twice with dielectric-dependent PBE0, 6 runs (116 atoms): 401 to 1,393 s each on 16 vCPUs (AMD EPYC).", "melt and quench of the insulator on the channel with PET-MAD, 10 runs (288 atoms): 1,016 to 2,213 s each on 16 vCPUs (AMD EPYC).", "r²SCAN relaxation of the stack in the DFT code, 10 runs (384 atoms): 258 to 813 s each on 16 vCPUs (Intel Xeon)."]}